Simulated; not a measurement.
{"material": "amorphous SiO₂/largely crystalline HfO₂ with an oxide layer of 75% Sn and 25% Sr", "family": "dipole layers between amorphous silica and largely crystalline hafnia", "design": {"dopant": "Sr", "codopant": "Sn", "share": 75}, "added_cations_1e14_per_cm2": {"Sn": 5.44, "Sr": 1.81}, "method": "Learned potentials made this structure. NEP89 quenched the two films, and PET-MAD relaxed them, and then, with every mass set to 25 u, melted the middle of the stack at 5000 K, held it at 3200 K for 4.5 ps, cooled it to 1400 K in 9 ps and then to 100 K, and relaxed it. r²SCAN at 500 eV (PAW, Γ point, dipole correction) then relaxed it for up to 12 steps, towards 0.12 eV/Å. Atoms tagged 0 stayed where the potentials put them, and those tagged 2 moved as one body. The undoped stacks' and crystalline oxides' values were calculated beforehand in the DFT code, with the same PAW files. A threshold shift is the vacuum step of a blank, which is the same stack with a layer of HfO₂, less this stack's.", "check_against_measurements": "This method missed its check: for six elements, differences between mean shifts were 0.32 V off, where 0.25 was allowed and predicting no change gives 0.44. That supports a large change's direction, and not its size. The other quantities are unchecked. No measured shift was compared for Sn. Measured with Sr alone, in other stacks: the most negative of five caps of unknown dose (Kirsch et al., Applied Physics Letters, 2008), whose shifts were 0.25 to 0.6 V in size (Sivasubramani et al., VLSI Symposium 2007).", "limits": "There is no silicon channel, gate metal or fixed charge, and the layer was put at the interface by hand. The potentials have no explicit long-range electrostatics. PET-MAD's energies favour large dipoles more than r²SCAN's do, so it probably exaggerates differences between layers. The slab's free faces can set its gap. The melt's height is fixed by an assumed volume for each oxide, which the added thickness mostly repeats.", "note": "This is one small glass. Its step scatters from glass to glass by 0.6 to 1.2 V, depending on the layer, so only the mean of many is a prediction. A state's shares are as the DFT code divides it among the atoms, and another division would give other shares.", "zero_of_the_shifts": "The blank only adds HfO₂ to HfO₂, which should shift nothing, yet its vacuum step lies 0.26 ± 0.05 V from that of the stack with no layer, for an unknown cause. So the zero of these shifts is unsure by about that much, and those from the blank were mostly more negative than the measured ones.", "threshold_shift_of_all_cells_V": {"mean": -0.288, "standard_error": 0.073, "cells": 123, "mean_from_the_stack_with_no_layer": -0.022}, "r2SCAN": {"vacuum_step_hafnia_less_silica_eV": -2.154, "slab_gap_eV": 3.131, "highest_filled_state_shares": {"O": 0.97, "Si": 0.03, "Hf": 0.0, "Sr": 0.0, "Sn": 0.0}, "lowest_empty_state_shares": {"O": 0.57, "Si": 0.05, "Hf": 0.02, "Sr": 0.0, "Sn": 0.36}, "threshold_shift_V": 1.188, "largest_force_left_eV_per_angstrom": 0.087, "dopants": {"Sn": {"effective_coordination_number": 4.51, "oxygen_bond_angstrom": 1.996, "share_of_its_oxygens_on_Si": 0.5, "share_of_its_oxygens_on_Hf": 0.46}, "Sr": {"effective_coordination_number": 6.06, "oxygen_bond_angstrom": 2.547, "share_of_its_oxygens_on_Si": 0.43, "share_of_its_oxygens_on_Hf": 0.86}}, "Si_O_Si_bridges": 39, "oxygens_on_one_Si": 18, "O_O_bonds": 0}, "HSE06_on_that_structure": {"vacuum_step_hafnia_less_silica_eV": -2.299, "slab_gap_eV": 4.297}, "structure_from_the_learned_potentials": {"cell_angstrom": [10.5, 10.5, 29.0], "elements": "O Si Si Si O O O Si O O O O O O O Si O O Si Si O O Si O O Si O O Si O Si O Si O Si O O O Si O O O O O Si Si O O O Si O O O O Si O O Si O O O O O Si O Si O Si Si Si O O O O Hf O O O Hf Hf O Hf O Hf Hf O O Hf O O O O Hf O O O O Hf Hf O O O Hf O O Hf O O O O Hf O Hf Hf O O Hf Hf Hf O O O O O O O O O Hf O O Hf Hf Hf Hf O O O O Hf O O O O O Sr Sn O Sn O Sn O Sn O O O O O Sn Sr O O O O Sn O", "tags": "0001010110010101001110110111000101111000000100001001010101111010110001011212121111122222121211121222222211212221121212112122121111212212112221111111111111111111111111", "positions_angstrom": [[7.743, 0.365, 5.46], [9.655, 6.299, 8.079], [7.18, 1.645, 6.335], [8.528, 5.866, 10.87], [1.966, 5.513, 5.662], [2.88, 4.005, 9.635], [10.245, 7.582, 7.294], [1.88, 8.932, 10.141], [1.043, 10.242, 10.685], [6.762, 8.245, 5.266], [7.498, 1.3, 7.913], [1.044, 1.752, 13.923], [8.402, 5.485, 7.428], [5.557, 3.28, 11.975], [0.429, 5.288, 8.0], [0.308, 3.158, 14.329], [3.124, 0.401, 6.687], [3.268, 7.054, 7.424], [6.232, 0.367, 15.205], [0.572, 6.688, 11.724], [6.992, 5.843, 11.307], [9.973, 4.476, 5.709], [4.533, 7.473, 10.94], [3.28, 8.496, 10.838], [5.882, 6.712, 7.253], [10.39, 8.221, 16.152], [5.949, 0.59, 11.765], [7.405, 10.052, 9.961], [1.796, 0.036, 7.556], [5.55, 1.588, 6.136], [4.544, 6.226, 8.011], [0.918, 7.658, 10.447], [3.195, 3.532, 8.103], [8.996, 6.645, 9.517], [10.376, 3.843, 11.39], [10.088, 3.643, 12.967], [4.423, 6.392, 12.155], [1.057, 1.199, 8.451], [6.973, 10.341, 8.462], [4.412, 6.795, 5.126], [4.245, 4.676, 7.629], [9.366, 8.758, 5.274], [4.045, 2.17, 8.212], [5.793, 8.452, 11.257], [7.913, 9.271, 5.855], [8.308, 4.665, 6.031], [7.144, 5.593, 5.227], [2.264, 9.379, 8.602], [3.524, 6.588, 14.984], [2.872, 6.86, 5.847], [5.365, 10.351, 8.104], [4.694, 6.622, 9.566], [7.734, 9.245, 7.503], [8.814, 8.009, 15.724], [6.051, 6.814, 5.641], [0.389, 2.466, 10.707], [7.751, 3.126, 6.005], [6.761, 9.72, 11.402], [0.062, 8.829, 17.716], [5.453, 9.781, 18.017], [0.468, 9.283, 15.087], [1.903, 3.441, 7.091], [8.973, 4.298, 10.727], [0.908, 4.65, 6.568], [1.303, 7.141, 13.07], [5.582, 1.789, 12.772], [0.64, 10.018, 6.585], [0.274, 8.526, 6.094], [4.538, 0.976, 7.254], [1.303, 1.258, 10.108], [1.712, 7.989, 5.456], [7.969, 9.338, 12.434], [3.254, 1.87, 18.67], [2.2, 5.775, 22.052], [10.19, 2.393, 19.73], [10.173, 2.28, 21.846], [3.507, 3.978, 16.605], [2.201, 9.276, 22.055], [4.85, 2.491, 19.776], [5.087, 5.753, 19.729], [3.814, 7.258, 19.155], [10.25, 5.747, 19.55], [2.96, 9.624, 19.11], [3.667, 9.274, 23.453], [6.331, 0.532, 22.351], [7.446, 2.283, 22.054], [4.918, 5.781, 21.869], [6.331, 7.53, 22.351], [9.425, 6.67, 12.019], [4.962, 0.528, 23.825], [5.798, 5.607, 17.863], [7.777, 4.032, 23.87], [9.934, 9.09, 19.743], [9.052, 4.079, 19.436], [7.497, 4.093, 16.265], [7.444, 9.281, 22.056], [5.894, 0.634, 20.15], [3.666, 2.274, 23.453], [8.923, 2.28, 23.434], [10.216, 7.53, 23.8], [7.775, 0.533, 23.868], [10.172, 5.779, 21.846], [3.666, 5.775, 23.451], [4.918, 9.28, 21.87], [1.01, 7.666, 20.046], [3.511, 0.129, 17.384], [2.518, 7.524, 23.869], [1.027, 7.085, 16.201], [2.519, 4.025, 23.869], [4.962, 7.526, 23.826], [1.087, 0.525, 22.334], [5.159, 4.356, 14.572], [2.078, 7.691, 18.163], [1.087, 4.025, 22.331], [3.727, 4.248, 19.541], [2.518, 0.524, 23.874], [5.643, 4.052, 16.668], [8.923, 5.779, 23.433], [9.145, 3.857, 17.229], [1.003, 3.917, 20.232], [10.217, 4.027, 23.802], [8.219, 9.715, 18.931], [10.214, 0.53, 23.801], [4.962, 4.028, 23.827], [7.395, 0.554, 16.315], [4.919, 2.282, 21.87], [6.109, 7.531, 20.194], [1.578, 5.702, 18.404], [4.762, 9.059, 19.754], [6.121, 4.031, 20.289], [2.201, 2.274, 22.055], [2.227, 8.015, 14.628], [1.086, 7.526, 22.331], [8.922, 9.279, 23.433], [7.097, 0.691, 18.288], [7.446, 5.78, 22.054], [2.817, 1.494, 10.661], [5.864, 2.456, 17.995], [7.777, 7.529, 23.868], [6.331, 4.03, 22.352], [10.172, 9.28, 21.846], [2.165, 1.019, 16.241], [0.359, 0.482, 20.097], [6.5, 1.557, 14.078], [3.99, 1.799, 13.133], [7.567, 7.381, 17.843], [7.739, 8.168, 13.994], [9.696, 2.888, 15.477], [3.098, 4.738, 14.694], [7.025, 6.392, 14.151], [2.288, 3.782, 18.232], [0.848, 5.148, 11.22], [2.748, 0.835, 14.357], [6.318, 9.344, 14.691], [2.767, 4.212, 12.817], [1.237, 4.256, 15.069], [2.899, 8.831, 16.656], [8.992, 7.3, 19.801], [3.449, 3.214, 11.343], [10.233, 0.766, 16.346], [8.768, 1.868, 18.271], [0.567, 2.861, 17.883], [3.064, 9.555, 13.748], [4.712, 0.686, 15.728], [5.912, 5.324, 12.904], [9.483, 5.758, 17.62]]}, "structure_after_r2SCAN": {"cell_angstrom": [10.5, 10.5, 29.0], "elements": "O Si Si Si O O O Si O O O O O O O Si O O Si Si O O Si O O Si O O Si O Si O Si O Si O O O Si O O O O O Si Si O O O Si O O O O Si O O Si O O O O O Si O Si O Si Si Si O O O O Hf O O O Hf Hf O Hf O Hf Hf O O Hf O O O O Hf O O O O Hf Hf O O O Hf O O Hf O O O O Hf O Hf Hf O O Hf Hf Hf O O O O O O O O O Hf O O Hf Hf Hf Hf O O O O Hf O O O O O Sr Sn O Sn O Sn O Sn O O O O O Sn Sr O O O O Sn O", "tags": "0001010110010101001110110111000101111000000100001001010101111010110001011212121111122222121211121222222211212221121212112122121111212212112221111111111111111111111111", "positions_angstrom": [[7.743, 0.365, 5.46], [9.655, 6.299, 8.079], [7.18, 1.645, 6.335], [8.462, 5.851, 10.803], [1.966, 5.513, 5.662], [2.859, 4.016, 9.62], [10.245, 7.582, 7.294], [1.841, 8.914, 10.121], [0.987, 10.21, 10.671], [6.762, 8.245, 5.266], [7.498, 1.3, 7.913], [0.958, 1.764, 13.732], [8.402, 5.485, 7.428], [5.483, 3.264, 11.906], [0.429, 5.288, 8.0], [0.176, 3.13, 14.186], [3.124, 0.401, 6.687], [3.268, 7.054, 7.424], [6.048, 0.257, 15.052], [0.513, 6.628, 11.632], [6.935, 5.826, 11.273], [9.973, 4.476, 5.709], [4.489, 7.472, 10.928], [3.236, 8.487, 10.832], [5.882, 6.712, 7.253], [10.227, 8.14, 15.977], [5.884, 0.583, 11.678], [7.404, 10.027, 9.952], [1.796, 0.036, 7.556], [5.55, 1.588, 6.136], [4.544, 6.226, 8.011], [0.884, 7.628, 10.39], [3.195, 3.532, 8.103], [8.955, 6.675, 9.49], [10.269, 3.816, 11.278], [9.935, 3.646, 12.85], [4.349, 6.379, 12.131], [1.057, 1.199, 8.451], [6.973, 10.341, 8.462], [4.412, 6.795, 5.126], [4.245, 4.676, 7.629], [9.366, 8.758, 5.274], [4.045, 2.17, 8.212], [5.758, 8.434, 11.277], [7.913, 9.271, 5.855], [8.308, 4.665, 6.031], [7.144, 5.593, 5.227], [2.264, 9.379, 8.602], [3.39, 6.559, 14.999], [2.872, 6.86, 5.847], [5.365, 10.351, 8.104], [4.686, 6.622, 9.564], [7.734, 9.245, 7.503], [8.645, 7.97, 15.585], [6.051, 6.814, 5.641], [0.297, 2.424, 10.656], [7.751, 3.126, 6.005], [6.717, 9.717, 11.369], [-0.11, 8.761, 17.534], [5.252, 9.673, 17.832], [0.313, 9.187, 14.899], [1.903, 3.441, 7.091], [8.885, 4.285, 10.588], [0.908, 4.65, 6.568], [1.28, 7.018, 12.974], [5.496, 1.768, 12.685], [0.64, 10.018, 6.585], [0.274, 8.526, 6.094], [4.538, 0.976, 7.254], [1.238, 1.225, 10.096], [1.712, 7.989, 5.456], [7.926, 9.354, 12.41], [3.03, 1.767, 18.528], [1.996, 5.652, 21.853], [9.988, 2.264, 19.533], [9.969, 2.156, 21.647], [3.324, 3.856, 16.46], [1.997, 9.152, 21.856], [4.652, 2.376, 19.594], [4.897, 5.633, 19.526], [3.643, 7.135, 18.909], [10.038, 5.632, 19.348], [2.777, 9.514, 18.952], [3.463, 9.151, 23.254], [6.127, 0.408, 22.152], [7.242, 2.159, 21.854], [4.715, 5.657, 21.67], [6.127, 7.406, 22.152], [9.374, 6.619, 11.965], [4.758, 0.405, 23.626], [5.648, 5.464, 17.682], [7.573, 3.908, 23.67], [9.748, 8.984, 19.548], [8.858, 3.964, 19.25], [7.306, 3.906, 16.064], [7.24, 9.158, 21.857], [5.697, 0.51, 19.964], [3.463, 2.15, 23.254], [8.72, 2.156, 23.234], [10.012, 7.406, 23.601], [7.571, 0.409, 23.669], [9.968, 5.655, 21.647], [3.462, 5.651, 23.252], [4.714, 9.156, 21.671], [0.823, 7.553, 19.848], [3.32, 0.05, 17.228], [2.315, 7.4, 23.67], [0.859, 7.003, 16.04], [2.315, 3.901, 23.67], [4.758, 7.402, 23.627], [0.883, 0.401, 22.135], [4.987, 4.318, 14.456], [1.895, 7.575, 17.983], [0.883, 3.901, 22.132], [3.531, 4.139, 19.361], [2.314, 0.401, 23.675], [5.461, 3.916, 16.494], [8.72, 5.655, 23.234], [8.951, 3.741, 17.035], [0.81, 3.784, 20.03], [10.013, 3.903, 23.603], [8.028, 9.607, 18.769], [10.01, 0.406, 23.602], [4.758, 3.905, 23.628], [7.215, 0.363, 16.166], [4.716, 2.158, 21.671], [5.915, 7.405, 20.0], [1.373, 5.582, 18.213], [4.568, 8.937, 19.56], [5.922, 3.905, 20.09], [1.997, 2.15, 21.856], [2.116, 7.988, 14.509], [0.882, 7.402, 22.132], [8.718, 9.156, 23.234], [6.901, 0.568, 18.117], [7.242, 5.656, 21.855], [2.746, 1.479, 10.64], [5.65, 2.308, 17.815], [7.573, 7.406, 23.669], [6.127, 3.907, 22.153], [9.968, 9.156, 21.647], [1.981, 0.946, 16.078], [0.173, 0.364, 19.91], [6.372, 1.508, 14.012], [3.903, 1.776, 13.037], [7.36, 7.285, 17.65], [7.578, 8.101, 13.864], [9.55, 2.784, 15.299], [2.917, 4.739, 14.606], [6.908, 6.321, 14.093], [2.079, 3.668, 18.064], [0.762, 5.1, 11.097], [2.618, 0.81, 14.208], [6.09, 9.256, 14.472], [2.598, 4.17, 12.755], [1.056, 4.234, 14.972], [2.7, 8.777, 16.503], [8.81, 7.193, 19.603], [3.361, 3.195, 11.315], [10.045, 0.655, 16.146], [8.567, 1.757, 18.087], [0.369, 2.732, 17.698], [2.91, 9.531, 13.6], [4.535, 0.604, 15.577], [5.819, 5.26, 12.825], [9.269, 5.643, 17.428]]}, "run_times": ["melt and quench of 2 cells with the learned potential PET-MAD, 64 runs (166 atoms): 2,169 to 5,450 s each on 4 vCPUs (AMD EPYC, Intel Xeon).", "r²SCAN relaxation, 127 runs (166 atoms): 110 to 1,096 s each on 16 vCPUs (AMD EPYC, Intel Xeon).", "HSE06 single point, 4 runs (166 atoms): 696 to 1,161 s each on 16 vCPUs (Intel Xeon)."]}